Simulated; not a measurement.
{"conductor": "TiSi2 (C54)", "space_group": "Fddd", "boundary": "(131) twin boundary", "disorientation_deg": 67, "guest": "B as an interstitial", "series": ["The resistance that guests add to the (131) twin boundary of TiSi2 (C54)", "The resistance that B adds to conductors' grain boundaries"], "method": "Landauer transmission at zero bias between two semi-infinite perfect crystals, from plane-wave PAW DFT in our DFT code, in r²SCAN, PBEsol and LAK (the meta-GGA of Lebeda, Aschebrock and Kümmel), all on one structure. The junction's potential comes from a slab of 133 atoms, with about 15 Å or more of each crystal, k-points that span 38 Å or more, a Gaussian smearing of 0.1 eV and no search for lower electronic states. Each crystal's potential comes from a bulk run of its own. The plane waves fade out smoothly around 360 eV in r²SCAN, 330 eV in PBEsol and 570 eV in LAK. The conductance per area, G, is averaged over the electrons' energies at 300 K, with the atoms at rest, and is summed over 796 inequivalent k-points in r²SCAN, which the program refined. With G₁ and G₂ the perfect crystals' ballistic conductances, the specific resistance is 1/G − (1/G₁ + 1/G₂)/2, a formula that takes the arriving electrons' directions to be randomised. 1 fΩ m² is 10⁻¹⁵ Ω m². Those sizes and methods are of the cell with 2.74 guests per nm². The clean boundary has the same cutoffs, in its own repeat.", "structure_found_by": "The clean boundary is flat, ordered and at 0 K. 1,175 trials on interatomic potentials, ranked by the learned potential PET-MAD, proposed its forms, at the crystal's own composition. r²SCAN relaxed the best in a periodic bicrystal, whose boundaries are about 14 Å apart, and this is the lowest that ended soundly, or the simplest that ties with it. It was then set between two perfect crystals at r²SCAN's lattice, which were held at the offset of that bicrystal's grains, and r²SCAN relaxed the 21 Å between them again, in a slab with about 7 Å or more of each. At 1.37 guests per nm², a learned potential proposed the guest's sites, r²SCAN relaxed 6 of them, and the lowest sound one was taken. Each denser cell starts from that site in a smaller repeat, with no new search, so it needn't be the lowest form at its coverage, and whether it would form wasn't calculated. Every cell was relaxed as a bicrystal with guests at one of its two boundaries, whose grains could part and slide, and then between perfect crystals as the clean one was. The guests are an ordered array, and not a random one. The dilute guest had no moment over 0.1 μB, so no cell has spin.", "tests": "On 15 ordered grain boundaries in 11 conductors, 25 Å of each crystal in the slab changed the resistance by at most 0.5%. Relaxing a region about 10 Å thicker around each of those boundaries changed its resistance by at most 2%. As a second code, SIESTA with TBtrans repeated 200 of our smaller ordered boundaries in PBEsol, on the same structures and by the same formula. Of those, 95 had a guest, and 183 were drawn at random. It gave no result on 2 more. Our DFT code's whole resistance differed from SIESTA's by a median 1.3%, and by at most 20%. In seven null tests, in which the guest was the host's own atom in a shaken supercell, the resistance came within 1.5% of the clean boundary's, and our margin for a real change is twice that. Without the refined run, what the guests add in the main method moved by a median 0.2% of the clean boundary's resistance, and by at most 3%, in 51 cells of 19 cases. A null test at copper's coherent twin was then 3.6% off, so without that run the margin is 7% at a boundary that reflects under a tenth.", "lab_check": "We found no usable measurement of what a known amount of an impurity adds to a boundary's resistance. On elemental metals' clean boundaries this method missed its lab check, as in earlier studies, since real polycrystals resisted up to several times as much.", "the_dilute_site": {"about": "In r²SCAN, PBEsol and RPBE, on r²SCAN's structures, scaled to each method's lattice, at a fixed length and at 0 K. A negative energy favours the boundary over the guest's lowest such site in the bulk. In 20 tests, twice the area moved such an energy by about 0.04 eV on average (3 to 6% of the mean size), and by 0.2 eV at most. The lab check above isn't of these energies.", "sort": "an added atom", "distance_from_the_boundary's_plane_A": 0.75, "segregation_energy_eV": {"r²SCAN": -0.32, "PBEsol": -0.28, "RPBE": -0.31}}, "by_coverage": [{"guests_per_nm2": 1.37, "guests'_spacing_along_their_rows_and_between_those_A": [8.3, 8.8], "doubts": ["Some of these results are doubtful; see the notes after them."], "results": {"r²SCAN": {"specific_resistance_fOhm_m2": 1.98, "conductance_per_fOhm_m2": 0.2789, "perfect_crystal's_ballistic_conductance_per_fOhm_m2": 0.624, "percent_of_channels_reflected": 55.3, "program's_estimate_of_the_k_sum's_error_in_the_conductance_percent": 0.7}, "PBEsol": {"specific_resistance_fOhm_m2": 1.97, "conductance_per_fOhm_m2": 0.28, "perfect_crystal's_ballistic_conductance_per_fOhm_m2": 0.623, "percent_of_channels_reflected": 55.1, "program's_estimate_of_the_k_sum's_error_in_the_conductance_percent": 0.7}, "LAK": {"specific_resistance_fOhm_m2": 1.96, "conductance_per_fOhm_m2": 0.2816, "perfect_crystal's_ballistic_conductance_per_fOhm_m2": 0.628, "percent_of_channels_reflected": 55.2, "program's_estimate_of_the_k_sum's_error_in_the_conductance_percent": 0.7}}, "clean_boundary's_specific_resistance_fOhm_m2": {"r²SCAN": 1.94, "PBEsol": 1.92, "LAK": 1.91}, "added_resistance_fOhm_m2": {"r²SCAN": 0.04, "PBEsol": 0.05, "LAK": 0.05}, "added_as_percent_of_the_clean": {"r²SCAN": 2, "PBEsol": 2, "LAK": 3}, "agreement": "The change is within our margin of 3% in every method.", "in_r²SCAN": {"guest's_neighbours_within_1.25_times_its_shortest_bonds_A": {"Si": [1.91, 1.95, 1.99], "Ti": [2.29]}, "widening_over_the_clean_boundary_A": 0.1, "grains'_slide_from_the_start_A": 0.04, "largest_change_in_a_distance_under_3.5_A_from_the_start_A": 0.05, "guest's_Bader_charge_e": -2.49}, "notes_on_the_results": {"doubts": ["In r²SCAN and PBEsol and LAK this cell or the clean one lacks the second, refined self-consistent run, so their difference is less sure."]}}, {"guests_per_nm2": 2.74, "guests'_spacing_along_their_rows_and_between_those_A": [4.9, 7.5], "doubts": ["Some of these results are doubtful; see the notes after them."], "results": {"r²SCAN": {"specific_resistance_fOhm_m2": 1.77, "conductance_per_fOhm_m2": 0.2961, "perfect_crystal's_ballistic_conductance_per_fOhm_m2": 0.624, "percent_of_channels_reflected": 52.5, "program's_estimate_of_the_k_sum's_error_in_the_conductance_percent": 0.6}, "PBEsol": {"specific_resistance_fOhm_m2": 1.78, "conductance_per_fOhm_m2": 0.2958, "perfect_crystal's_ballistic_conductance_per_fOhm_m2": 0.623, "percent_of_channels_reflected": 52.5, "program's_estimate_of_the_k_sum's_error_in_the_conductance_percent": 0.6}, "LAK": {"specific_resistance_fOhm_m2": 1.76, "conductance_per_fOhm_m2": 0.298, "perfect_crystal's_ballistic_conductance_per_fOhm_m2": 0.628, "percent_of_channels_reflected": 52.6, "program's_estimate_of_the_k_sum's_error_in_the_conductance_percent": 0.6}}, "clean_boundary's_specific_resistance_fOhm_m2": {"r²SCAN": 1.94, "PBEsol": 1.92, "LAK": 1.91}, "added_resistance_fOhm_m2": {"r²SCAN": -0.17, "PBEsol": -0.14, "LAK": -0.15}, "added_as_percent_of_the_clean": {"r²SCAN": -9, "PBEsol": -8, "LAK": -8}, "agreement": "All 3 methods with a value have it lower the resistance, by 8% to 9%.", "in_r²SCAN": {"guest's_neighbours_within_1.25_times_its_shortest_bonds_A": {"Si": [1.91, 1.97, 2.01], "Ti": [2.27]}, "widening_over_the_clean_boundary_A": 0.22, "grains'_slide_from_the_start_A": 0.15, "largest_change_in_a_distance_under_3.5_A_from_the_start_A": 0.25, "guest's_Bader_charge_e": -2.45}, "notes_on_the_results": {"doubts": ["In r²SCAN and PBEsol and LAK this cell or the clean one lacks the second, refined self-consistent run, so their difference is less sure."]}}], "the_boundary": {"about": "In r²SCAN, for the clean boundary in the periodic bicrystal. A bond joins unlike atoms within 3.47 Å. An atom is disturbed if its neighbours lie, as a root mean square, over a tenth of the shortest bond from their places in either grain.", "lattice_constants_A": [4.779, 8.228, 8.521], "energy_J_m2": 0.543, "excess_volume_A3_per_A2": -0.03, "repeat's_area_A2": 36.6, "the_boundary's_plane_is": "no mirror or glide plane", "disturbed_atoms_per_nm2": 32.8, "net_bonds_missing_per_nm2": 2.7, "shortest_distances_A": {"bicrystal": {"Si–Si": 2.42, "Si–Ti": 2.49, "Ti–Ti": 3.11}, "bulk": {"Si–Si": 2.52, "Si–Ti": 2.55, "Ti–Ti": 3.19}}}, "structure_at_2.74_guests_per_nm2": {"guest's_place_among_the_atoms_between_counted_from_0": 27, "repeat_in_the_plane_A": [[4.885, 0.0, 0.0], [1.3787, 7.4844, 0.0]], "lower_crystal": {"fills_the_heights_below_A": 2.965, "vectors_A": [[-4.885, 0.0, 0.0], [-1.3787, -7.4844, 0.0], [-2.5475, -3.482, 2.2912]], "atoms_A": [["Ti", 2.497, 3.431, 12.416], ["Ti", 3.771, 4.042, 9.552], ["Si", 5.045, 3.917, 5.571], ["Si", 5.045, 5.387, 7.805], ["Si", 3.771, 2.515, 7.232], ["Si", 3.771, 5.568, 11.871]]}, "atoms_between_A": [["Si", 3.875, 4.869, 3.23], ["Ti", 5.045, 2.394, 3.255], ["Si", 2.707, 7.4, 3.284], ["Si", 1.433, 6.001, 4.938], ["Ti", 2.603, 3.521, 4.975], ["Si", 3.773, 1.043, 5.001], ["Si", 1.327, 1.384, 5.512], ["Ti", 3.873, 6.393, 5.542], ["Si", 5.048, 3.915, 5.573], ["Si", 3.771, 2.512, 7.222], ["Ti", 0.066, 0.041, 7.273], ["Si", 2.594, 5.052, 7.281], ["Si", 5.037, 5.394, 7.782], ["Ti", 1.325, 2.91, 7.845], ["Si", 2.511, 0.433, 7.844], ["Ti", 3.775, 4.032, 9.515], ["Si", 2.63, 6.567, 9.526], ["Si", 4.906, 1.552, 9.569], ["Si", 1.379, 4.519, 10.044], ["Si", 2.462, 1.907, 10.131], ["Ti", 5.048, 6.908, 10.239], ["Si", 4.948, 3.276, 11.547], ["Ti", 1.173, 0.529, 11.875], ["Si", 3.74, 5.56, 12.048], ["Si", 1.34, 5.739, 12.392], ["Si", 3.555, 0.79, 12.461], ["Ti", 2.492, 3.313, 12.542], ["B", 4.815, 2.204, 13.126], ["Ti", 4.939, 4.396, 14.211], ["Si", 3.749, 6.859, 14.326], ["Si", 1.266, 1.991, 14.557], ["Si", 1.287, 6.563, 14.845], ["Ti", 3.687, 1.532, 14.977], ["Si", 2.534, 4.031, 15.026], ["Ti", 1.238, 0.403, 16.572], ["Si", 3.822, 5.443, 16.592], ["Si", 4.945, 2.903, 16.719], ["Si", 2.495, 2.57, 17.18], ["Ti", 1.376, 5.029, 17.175], ["Si", 3.691, 0.019, 17.259], ["Si", 4.966, 1.422, 18.919], ["Ti", 3.794, 3.894, 18.921], ["Si", 2.617, 6.371, 18.957], ["Si", 5.064, 6.032, 19.467], ["Ti", 2.525, 1.021, 19.499], ["Si", 1.355, 3.505, 19.542], ["Si", 2.63, 4.905, 21.187], ["Ti", 1.458, 7.377, 21.211], ["Si", 3.793, 2.371, 21.248], ["Si", 1.352, 2.031, 21.762], ["Ti", 5.07, 4.507, 21.783], ["Si", 3.902, 6.986, 21.821], ["Si", 3.797, 0.898, 23.48], ["Ti", 2.63, 3.378, 23.51], ["Si", 1.461, 5.852, 23.532]], "upper_crystal": {"fills_the_heights_above_A": 23.796, "vectors_A": [[4.885, 0.0, 0.0], [1.3787, 7.4844, 0.0], [2.5475, 3.482, 2.2912]], "atoms_A": [["Ti", 3.904, 3.987, 26.374], ["Ti", 2.63, 3.376, 23.51], ["Si", 1.356, 3.501, 19.529], ["Si", 1.356, 2.031, 21.763], ["Si", 2.63, 4.903, 21.19], ["Si", 2.63, 1.85, 25.829]]}}, "run_times": ["r²SCAN relaxation between two leads, in our DFT code (90 atoms): 16 s on one H200.", "r²SCAN relaxation of a bicrystal and its third vector, in our DFT code, 2 runs (144 to 145 atoms): 260 to 300 s each on 32 vCPUs (Intel Xeon).", "r²SCAN relaxation between two leads, in our DFT code, 2 runs (91 to 181 atoms): 225 to 549 s each on 32 vCPUs (AMD EPYC 9755, Intel Xeon).", "r²SCAN transmission in our DFT code, 3 runs (132 to 265 atoms): 889 to 4,093 s each on 32 vCPUs (AMD EPYC, Intel Xeon).", "PBEsol transmission in our DFT code, 3 runs (132 to 265 atoms): 740 to 2,237 s each on 32 vCPUs (AMD EPYC, Intel Xeon).", "LAK transmission in our DFT code, 3 runs (132 to 265 atoms): 1,477 to 9,692 s each on 32 vCPUs (AMD EPYC, Intel Xeon).", "r²SCAN relaxation of a bicrystal and its third vector, in our DFT code, 2 runs (72 to 73 atoms): 44 to 118 s each on 16 vCPUs (AMD EPYC 9R45, Intel Xeon Platinum 8375C)."]}